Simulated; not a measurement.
{"property": "migration barrier of a dopant or an impurity", "host": "SnO2", "host_structure": "rutile", "guest": "N", "defect": "interstitial N", "charge": 1, "unpaired_electrons": 2, "choice_of_charge": "A rough first look in r²SCAN tried the charges +3, +1, −1 and −3, and set aside −3, for which it had no lowest form that held its carriers. This one was taken as the lowest of the rest over part of the gap. It needn't be the stable one at a given Fermi level.", "definition": "The highest point of the lowest path that was found on which the guest can travel without end in at least one direction, counted from the defect's lowest form (a form is a relaxed local minimum), at a fixed charge and spin. As for diffusion in equilibrium, the path needn't pass through that form, though a guest that starts there has to get out of it first. The guest may take a host atom's site while that atom stays beside it (within 3.3 Å for the lowest form, unless the path has a lower one, and about 4.7 Å on the way, or 0.3 Å more in the larger cell). It leaves out the energy to form the defect, and any trapping at others.", "method": "Plane-wave PAW DFT in our DFT code, on the host's r²SCAN lattice, with the supercell fixed and all atoms free. Forms were relaxed from many starts and joined by climbing-image elastic bands, in r²SCAN at 420 eV, in 72 sites with one mean-value k-point. The search then went on from its low forms and hops in 270 sites with one mean-value k-point. In all it took 177 relaxations and 120 bands in r²SCAN. r²SCAN's barrier is from single points on the deciding structures, at 520 eV with 2×2×2 k-points. HSE06's adds to each of those the change from r²SCAN to HSE06 in the 72-site cell, where both relaxed the forms and the bands. HSE06 had no search of its own. The number of unpaired electrons was held, and a path on which it changes could be lower. A charged cell has a uniform background, and no correction, which would nearly cancel in a barrier. There is no zero-point, thermal, spin–orbit or added dispersion term.", "known_errors": "Against measured barriers of interstitials, r²SCAN missed 13 in covalent semiconductors, mostly silicon, by 0.11 eV on average (at worst 0.75 too low); 5 of H, Li and He in TiO₂, SnO₂ and In₂O₃ by 0.42 eV on average (at worst 1.15 too low); and 10 loosely measured ones, most in nitrides, by 0.43 eV on average (at worst 1.15 too low). HSE06 did about as well. None was of a halogen or in HfO₂, ZrO₂ or Al₂O₃, and a measured barrier can include trapping or be along a harder direction. The search can miss a lower form or path. A second one, with other random starts and twice the effort, moved 3 of 97 barriers by over 0.1 eV. VASP, on the same structures, came within 0.02 eV of 18 r²SCAN barriers of closed-shell defects in hosts with a gap, on average, and 0.11 at worst.", "doubts": ["Some of these results are doubtful; see the notes after them."], "migration_barrier_eV": {"r2SCAN": 1.34, "HSE06": 1.74}, "r2SCAN_barrier_is_for_travel": "along [1 -1 0]", "directions": {"about": "These are r²SCAN's as relaxed, and those by extent count from form A. Directions and planes are in the conventional cell, and stand for their equivalents, which together may span more dimensions than one path does. All but the lowest had a lighter search, and so are upper bounds.", "r2SCAN_barriers_by_extent_of_travel_eV": {"along [1 -1 0]": 1.33, "in all three dimensions": 1.86}}, "path": {"about": "Structures and energies here are r²SCAN's as relaxed, before the final single points, and energies count from form A. A letter stands for all of a form's copies by symmetry, and a hop may be taken either way. Up to five of the lowest forms are listed, with those on the path. Other atoms than those named may lie well off their sites.", "forms": {"A": {"r2SCAN_energy_eV": 0.0, "is": "N 0.5 Å from a site of O, with a displaced O atom 1.2 Å from it. Nearest to the guest are 1 O at 1.25 Å."}, "B": {"r2SCAN_energy_eV": 0.08, "is": "N on a site of O, with a displaced O atom 1.2 Å from it. Nearest to the guest are 1 O at 1.24 Å."}, "C": {"r2SCAN_energy_eV": 0.24, "is": "N 0.9 Å from a site of O. Nearest to the guest are 1 O at 1.28 Å."}}, "hops": [{"hop": 1, "between": ["A", "A"], "largest_moves": "O by 1.3 Å and N by 0.5 Å", "r2SCAN_energies_along_it_eV": [0.0, 0.11, 0.28, 0.1, 0.0]}, {"hop": 2, "between": ["A", "C"], "largest_moves": "N by 0.7 Å and O by 0.7 Å", "r2SCAN_energies_along_it_eV": [0.0, 0.04, 0.19, 0.27, 0.24]}, {"hop": 3, "between": ["C", "C"], "largest_moves": "N by 1.7 Å", "r2SCAN_energies_along_it_eV": [0.24, 0.43, 1.33, 0.4, 0.24], "is_the_highest": true}], "a_sequence_of_hops_that_repeats": [1, 2, 3, 2], "at_the_highest_saddle": "Nearest to the guest are 2 O at 1.84 Å."}, "other_spins_with_energies_over_this_lowest_form": [{"unpaired_electrons": 0, "is_a_closed_shell": true, "lowest_form_eV": {"r2SCAN": 0.06, "HSE06": -0.03}, "top_of_its_path_eV": {"r2SCAN": 1.06, "HSE06": 1.03}}], "r2SCAN_as_relaxed_by_sites_in_the_supercell_eV": {"72": 1.25, "270": 1.33, "72, for the larger cell's form and saddle": 1.25}, "structures": {"about": "The cells are the host's r²SCAN ones. The atoms are those within 4.5 Å of the guest, in Å from it, as r²SCAN relaxed them. The saddle needn't lie beside the lowest form.", "space_group": "P4_2/mnm (136)", "conventional_cell_ang": [[4.76, 0.0, 0.0], [0.0, 4.76, 0.0], [0.0, 0.0, 3.2]], "supercell_ang": [[14.28, 0.0, 0.0], [0.0, 14.28, 0.0], [0.0, 0.0, 16.002]], "lowest_form": ["N 0.00 0.00 0.00", "O -0.74 0.51 -0.87", "Sn -1.34 -1.01 1.38", "Sn 1.40 1.70 -0.34", "O 2.20 0.68 1.27", "O 0.17 -2.38 1.27", "O 0.27 2.45 1.21", "Sn -1.44 -1.04 -2.13", "O -2.14 -1.78 -0.36", "O -0.31 0.03 2.86", "O 2.07 0.60 -1.92", "O -2.67 0.55 1.23", "O 0.18 -2.28 -1.95", "O 2.57 -1.77 -0.34", "O 0.34 2.52 -1.93", "Sn 1.16 1.51 2.85", "Sn 1.14 -3.25 -0.35", "O -2.85 0.46 -2.03", "O -0.37 0.04 -3.56", "O -2.14 2.93 -0.38", "Sn 3.56 -0.87 1.25", "Sn -3.62 1.49 -0.38", "Sn 1.13 1.51 -3.54", "O -2.20 -1.84 2.96", "Sn 3.53 -0.88 -1.95", "O 2.75 3.09 -0.35", "O 2.59 -1.78 2.83", "Sn -1.23 3.89 1.23", "O 4.45 0.07 -0.36", "Sn 1.16 -3.27 2.86"], "highest_saddle": ["N 0.00 0.00 0.00", "O 1.02 -1.54 0.00", "O -1.02 1.54 0.00", "O 1.51 0.98 1.59", "O 1.51 0.98 -1.59", "O -1.51 -0.98 1.59", "O -1.51 -0.98 -1.59", "Sn 2.51 0.04 0.00", "Sn -2.51 -0.04 0.00", "Sn 0.03 2.44 -1.63", "Sn 0.03 2.44 1.63", "Sn -0.03 -2.44 1.63", "Sn -0.03 -2.44 -1.63", "O 0.92 3.31 0.00", "O -0.92 -3.31 0.00", "O -0.90 1.44 3.18", "O 0.90 -1.44 3.18", "O -0.90 1.44 -3.18", "O 0.90 -1.44 -3.18", "O 3.31 -0.92 1.61", "O 3.31 -0.92 -1.61", "O -3.32 0.92 1.61", "O -3.32 0.92 -1.61", "Sn 2.38 0.00 3.21", "Sn 2.39 0.00 -3.21", "Sn -2.39 0.00 3.21", "Sn -2.39 0.00 -3.21", "O 3.89 1.48 0.00", "O -3.90 -1.48 0.00", "O 1.45 -3.85 1.60", "O 1.45 -3.85 -1.60", "O -1.45 3.85 1.60", "O -1.45 3.85 -1.60"]}, "notes_on_the_results": {"doubts": ["If the spin changes on the way, to 0 unpaired electrons, the barrier in r²SCAN could be as low as 1.06 eV. The crossing between the spins wasn't calculated.", "If the spin changes on the way, to 0 unpaired electrons, the barrier in HSE06 could be as low as 1.03 eV. The crossing between the spins wasn't calculated."]}, "warnings_in_any_run_including_those_set_aside": {"cutoff_below_recommended": "The cutoff of 420 eV is below the recommended 500 eV.", "changed_spin": "The magnetic moment of an atom or the cell changed by 0.3 Bohr magnetons between two SCF runs.", "lost_moment": "An atom or the cell lost its initial magnetic moment.", "neb_end_point": "The last end point is at least 0.793 eV higher than another geometry on the same side of the energy maximum, so the barrier from this end point is underestimated.", "neb_electronic_states": "The barrier may be based on energies from two different electronic states."}, "run_times": ["a first look at one charge, with several r²SCAN relaxations side by side, in our DFT code (73 atoms): 215 s on 16 vCPUs (AMD EPYC).", "a stretch of the search, which is many r²SCAN relaxations and elastic bands, in our DFT code, 5 runs (73 to 271 atoms): 996 to 6,241 s each on 16 vCPUs (AMD EPYC).", "r²SCAN single point, in our DFT code, 6 runs (73 atoms): 12 to 18 s each on 16 vCPUs (AMD EPYC).", "a stretch of the search, which is many r²SCAN relaxations and elastic bands, in our DFT code (271 atoms): 4,837 s on 32 vCPUs (AMD EPYC).", "r²SCAN single point, at the higher cutoff and on the finer mesh, in our DFT code, 5 runs (271 atoms): 344 to 708 s each on 16 vCPUs (AMD EPYC).", "relaxations in r²SCAN and then in HSE06, in our DFT code, 3 runs (73 atoms): 72 to 149 s each on 16 vCPUs (AMD EPYC).", "elastic bands in r²SCAN and then in HSE06, with their ends' relaxations, in our DFT code, 2 runs (73 atoms): 608 to 628 s each on 16 vCPUs (AMD EPYC).", "HSE06 single point, in our DFT code, 2 runs (73 atoms): 73 to 92 s each on 16 vCPUs (AMD EPYC).", "r²SCAN single points that test a closed shell against spin-polarised states, in our DFT code (271 atoms): 1,050 s on 16 vCPUs (AMD EPYC).", "r²SCAN and HSE06 single points that test a closed shell against spin-polarised states, in our DFT code, 2 runs (73 atoms): 307 to 312 s each on 16 vCPUs (AMD EPYC)."]}